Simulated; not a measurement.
{"material": "amorphous La₀.₅Si₀.₅O₁.₅N₀.₁₇ on monolayer MoTe₂", "family": "amorphous insulators on monolayer channels", "design": {"channel": "MoTe2", "host": "Si", "guest": "La", "share": 0.5, "nitrogen": 0.1}, "what": "band alignment of amorphous La₀.₅Si₀.₅O₁.₅N₀.₁₇ and monolayer MoTe₂, as the mean of 16 stacks", "method": "A stack is periodic, with one perfect trigonal prismatic sheet of 12 formula units between the two faces of a film of the insulator. The film was melted and quenched alone by the learned potential PET-MAD, with every mass set to 25 u, and four hydrogens on each face, which extra anions balance (two H₂O in an oxide). Restraints kept it within 21 Å, the anions apart, and each hydrogen on an anion near its face. That potential, with D3's dispersion, laid the sheet on the film and set the stack's height. Then r²SCAN+rVV10 relaxed its atoms for up to about eight steps at Γ, and r²SCAN at one other k-point lined up the sheet and the film's middle by the potentials at their atoms. The insulator's edges are medians over 6 cells of the glass alone, which PET-MAD quenched and r²SCAN relaxed. They are from PBE0 with 1/ε∞ of exact exchange, in one snapshot of PET-MAD's zero-point and 300 K vibrations. The sheet is cut from the 2H crystal, as r²SCAN+rVV10 relaxes that. Its edges are the free sheet's in HSE06, each moved as spin–orbit coupling moves r²SCAN's. The code is our DFT code, but for the crystal, the spin–orbit shifts and the glass's ε∞, which are VASP's. The optical permittivity is from r²SCAN in VASP.", "check_against_measurements": {"summary": "This method failed its check, against 20 barriers for holes by photoemission on MoS₂ and WS₂ of one or more layers. A change of insulator was 1.31 eV off (root mean square), where 0.5 was allowed and predicting no change gives 1.28. The values were 1.0 eV off, and the worst, one each of TiO₂ and ZnO, 2.5 eV. Three changes of channel on silica were 0.95 eV off, against 0.57. Six conduction edges by internal photoemission were from 0.4 eV too low to 1.4 eV too high. These figures are from before hydrogen was tethered to the anions in the melt. The channel's gap, which the barrier for electrons subtracts, is unchecked, as are the density, the permittivity and the bonds.", "properties": {}}, "caveats": ["The barriers rest on the dipoles of the film's faces, which the potential and the assumed amount of hydrogen set, and the standard errors leave that out. The potential feels no long-range field, and nothing keeps a film unpolarised. So a stack's barriers are for the film's middle, between faces whose own can differ by 2 eV. An insulator that is grown on a sheet may meet it quite differently, and its screening of the sheet's gap isn't included.", "A stack has a gap if r²SCAN gives it over 0.3 eV at its one k-point. The others are averaged in, and the mean is unsound if they are the majority.", "By our own rule, a cell is partly crystallised if its cations' strongest Bragg peak is over half a perfect crystal's. Glassy ones have 0.15 to 0.4 of it, and some lie between.", "The hybrid's gaps of these glasses can miss those of real films by about 2 eV either way. Silica's is 9.9 eV against a measured 8.9 (Afanas'ev and Stesmans, 2000).", "The quick quench leaves defects in some films, such as molecules of water, or silicon with under four anions."], "against_photoemission": "This very pair wasn't compared. In the check's SiO₂ on multilayer MoTe₂, the insulator's conduction edge over the channel's valence edge is 0.28 eV below one group's measured value. Nitrogen moves the valence edge, and this design may miss by another amount.", "percent_of_stacks_with_a_gap": 100.0, "channel_gap_ev": 1.373, "values": {"electron_barrier_ev": 2.622, "hole_barrier_ev": 1.726, "insulator_gap_ev": 5.721, "density_g_cm3": 4.542, "optical_permittivity": 3.341}, "standard_errors_of_sampling": {"electron_barrier_ev": 0.102, "hole_barrier_ev": 0.207, "insulator_gap_ev": 0.171, "density_g_cm3": 0.046, "optical_permittivity": 0.04}, "standard_deviation_between_stacks_ev": 0.322, "with_the_glass_edges_from": {"r2scan": {"electron_barrier_ev": 1.861, "hole_barrier_ev": 0.652}, "hse06": {"electron_barrier_ev": 2.251, "hole_barrier_ev": 1.244}, "dielectric_dependent_pbe0_at_rest": {"electron_barrier_ev": 2.761, "hole_barrier_ev": 1.896}}, "partly_crystallised_but_counted_with_the_rest": {"stacks": "0 of 16", "cells_of_the_glass": "0 of 6"}, "estimate_for_four_sheets": {"how": "No such stack was calculated. Four free sheets' edges are placed by the potentials at their outermost sheet's atoms, in the monolayer's line-up. They are from a 6×6 k-mesh, which can widen the gap by about 0.1 eV.", "electron_barrier_ev": 2.642, "hole_barrier_ev": 1.719, "channel_gap_ev": 1.36}, "definitions": "The barrier for holes is the channel's valence edge less the insulator's, and that for electrons is the insulator's conduction edge less the channel's. By our own rule, the glass's valence edge passes over one filled level for every 20 anions, which in oxides usually puts it 0.2 to 0.7 eV under the highest, and with nitrogen can put it further. Its conduction edge passes over up to as many empty levels that are spread over fewer than ten atoms.", "run_times": ["r²SCAN and HSE06 on the channel in our DFT code, 2 runs (3 to 12 atoms): 17 to 235 s each on 16 vCPUs (AMD EPYC, Intel Xeon).", "melt, quench and vibrations of the glass with PET-MAD, 6 runs (101 atoms): 1,865 to 2,825 s each on 4 vCPUs (AMD EPYC).", "r²SCAN relaxation of the glass in our DFT code, 6 runs (101 atoms): 283 to 578 s each on 16 vCPUs (AMD EPYC, Intel Xeon).", "levels of the glass in our DFT code, once with HSE06 and twice with dielectric-dependent PBE0, 6 runs (101 atoms): 199 to 437 s each on 16 vCPUs (AMD EPYC, Intel Xeon).", "melt and quench of the film with PET-MAD, 16 runs (156 atoms): 2,426 to 2,718 s each on 4 vCPUs (AMD EPYC).", "relaxation of the sheet on the film with PET-MAD and D3, 16 runs (192 atoms): 566 to 838 s each on 4 vCPUs (AMD EPYC).", "r²SCAN+rVV10 relaxation of the stack in our DFT code, 16 runs (192 atoms): 123 to 572 s each on 16 vCPUs (AMD EPYC, Intel Xeon)."]}